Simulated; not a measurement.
{"formula": "Y2MnO4(AsO4)", "space_group": "I-4m2", "property": "Bader charges", "method": {"name": "r²SCAN+U (U = 1.7 eV on Mn), with Bader's analysis of the density", "program": "our DFT code", "known_error": "In our tests on over 100 crystals, our DFT code's and VASP's mean charges of an element differed by 0.01 e in the median, and by about 0.3 e at most, in perchlorates, where our DFT code's match a calculation with all the electrons."}, "notes": ["Sites are numbered by element in the order of the structure's list, and are given only where an element's atoms differ by 0.05 e or more.", "A Bader charge is not an oxidation state: in a salt it's usually smaller, and in an alloy it also counts how the atoms share the space.", "Our own script averages the atoms' charges, and gives any maximum of the density on a bond between two like atoms of a non-metal or metalloid to those atoms.", "The remaining notes are on the crystal's structure and ground state.", "In our tests on oxides, the gap in r²SCAN with a U missed measured ones by 0.5 eV on average, and was about as often too wide as too narrow.", "r²SCAN+U can choose the wrong magnetic order, or give one to a crystal that really has none."], "structure": {"cell": {"a": 7.086, "c": 6.256}, "sites": [["Y", "2a", 0, 0, 0], ["Y", "2c", 0, 0.5, 0.25], ["Mn", "2b", 0, 0, 0.5], ["As", "2d", 0, 0.5, 0.75], ["O", "8i", 0.1812, 0, 0.6748], ["O", "8i", 0.3189, 0, 0.0749]], "relaxed_in": "r²SCAN+U (U = 1.7 eV on Mn)", "starting_structure": "a calculated one, made by putting other elements into a structure from the Materials Project or the Crystallography Open Database and relaxing it with the learned potential PET-OMat"}, "values": {"mean_charges_e": {"Y": 2.33, "Mn": 2.0, "As": 2.85, "O": -1.19}, "charges_of_unlike_sites_e": {"O1": -1.08, "O2": -1.3}, "mean_basin_volumes_Å3": {"Y": 11.9, "Mn": 7.7, "As": 7.6, "O": 14.8}}, "ground_state": {"method": "r²SCAN+U", "program": "our DFT code", "energy_above_hull_meV_per_atom": 67, "magnetic_order": "antiferromagnetic"}, "run_times": {"this_property": ["Our DFT code, r²SCAN+U single point with Bader charges (24 atoms, 128 k-points, spin-polarised): 67 s on 16 vCPUs (AMD EPYC)."]}}